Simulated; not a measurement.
{"formula": "C13H9N4S3", "space_group": "P-1", "property": "magnetic ground state among collinear orders", "method": {"name": "r²SCAN+rVV10", "program": "dft", "known_error": "On insulators without a U in our tests, it told rightly whether a magnet has a net moment or is an antiferromagnet in 124 of 135, missed measured ordered moments by 0.4 μB on average, and gave an order to 9 of 22 that really have none. Its competing phases and elements may have used any of our builds. Put on one zero, their energies agreed within 0.13 meV per atom in nine of ten, but about one magnetic run in fifty ended in another state."}, "notes": ["The moments are spins alone, and a site's is that within a sphere whose radius is about 0.4 of its atom's shortest bond.", "A label such as C8 counts that element's sites, in the structure's order."], "caution": "Some of these results are doubtful; see the notes after them.", "values": {"magnetic_order": "antiferromagnetic", "kind_of_order_is_decided_in_this_method": true, "net_moment_μB_per_formula_unit": 0.0, "site_moments_μB": {"C8": [0.01, -0.01], "C9": [0.01, -0.01], "C10": [0.02, -0.02], "C11": [0.08, -0.08], "C12": [0.07, -0.07], "C13": [0.02, -0.02], "N1": [0.06, -0.06], "N3": [0.09, -0.09], "N4": [0.04, -0.04], "S1": [0.04, -0.04], "S2": [0.05, -0.05], "S3": [0.04, -0.04]}, "list_of_orders": [{"order": "the ground state's order (spins opposed in none of the N1–N1 pairs at 3.45 Å, none at 3.47 Å, all of the N3–N3 pairs at 4.14 Å and all of the C12–S2 pairs at 4.46 Å)", "energy_meV_per_magnetic_atom": -1.7}, {"order": "spins opposed in none of the N1–N1 pairs at 3.45 Å, all at 3.47 Å, none of the N3–N3 pairs at 4.14 Å and all of the C12–S2 pairs at 4.46 Å", "energy_meV_per_magnetic_atom": -1.7}, {"order": "spins opposed in all of the N1–N1 pairs at 3.45 Å, none at 3.47 Å, all of the N3–N3 pairs at 4.14 Å and all of the C12–S2 pairs at 4.46 Å", "energy_meV_per_magnetic_atom": -1.6}, {"order": "parallel spins", "energy_meV_per_magnetic_atom": 0}]}, "structure": {"cell": {"a": 6.67, "b": 9.437, "c": 9.973, "alpha": 85.29, "beta": 88.13, "gamma": 78.8}, "sites": [["C", "2i", 0.1314, 0.434, 0.1574], ["C", "2i", 0.1331, 0.437, 0.2964], ["C", "2i", 0.17, 0.3027, 0.099], ["C", "2i", 0.1737, 0.3073, 0.377], ["C", "2i", 0.2136, 0.1003, 0.7056], ["C", "2i", 0.21, 0.1722, 0.179], ["C", "2i", 0.2115, 0.1757, 0.3193], ["C", "2i", 0.2497, 0.033, 0.115], ["C", "2i", 0.269, 0.9295, 0.9091], ["C", "2i", 0.2864, 0.8417, 0.6872], ["C", "2i", 0.3123, 0.7832, 0.9637], ["C", "2i", 0.3276, 0.6958, 0.745], ["C", "2i", 0.3394, 0.6674, 0.883], ["H", "2i", 0.081, 0.111, 0.6417], ["H", "2i", 0.099, 0.5347, 0.0944], ["H", "2i", 0.1029, 0.5399, 0.3416], ["H", "2i", 0.171, 0.2989, -0.0093], ["H", "2i", 0.1757, 0.3095, 0.4855], ["H", "2i", 0.1842, 0.1761, 0.7831], ["H", "2i", 0.242, 0.0751, 0.3825], ["H", "2i", 0.3461, 0.1178, 0.6439], ["H", "2i", 0.37, 0.5567, 0.9274], ["N", "2i", 0.2395, 0.0455, 0.9787], ["N", "2i", 0.2561, 0.9536, 0.7711], ["N", "2i", 0.2766, 0.8717, 0.5567], ["N", "2i", 0.2905, 0.9152, 0.1965], ["S", "2i", 0.3176, 0.7301, 0.4677], ["S", "2i", 0.3358, 0.753, 0.1375], ["S", "2i", 0.3605, 0.5668, 0.6286]], "relaxed_in": "r²SCAN+rVV10", "starting_structure": "a measured one from the Crystallography Open Database"}, "ground_state": {"method": "r²SCAN+rVV10", "program": "dft", "energy_above_hull_meV_per_atom": 262}, "notes_on_the_results": {"notes": ["By their coarse meshes of k-points, the list's energies can be several meV off.", "Its volume ends 6% smaller than in the measured structure from which it began. The calculation leaves out thermal and zero-point expansion.", "Spins are parallel out to 4.10 Å, and opposed in all of the N3–N3 pairs at 4.14 Å and in all at 4.26 Å. Each spin is spread over several atoms or lies between them. The spin density's absolute value adds up to 1.46 μB per formula unit, and the moments within atomic spheres, without their signs, to 0.54. The state that counts as parallel spins has a net moment of 1.00 μB per formula unit, though part of that state's own spin density is opposed, so that its absolute value adds up to 1.49.", "This is the lowest state found from 26 collinear starts. The list's distances and energies, per magnetic atom, are from rougher runs with fewer k-points, on the structure relaxed from parallel spins. With the two compared states relaxed and with the full k-points, this state lies 0.9 meV per magnetic atom below parallel spins. Most of the moment lies outside the spheres of the atoms that count as magnetic, so these energies aren't couplings between those atoms' spins. The list leaves out the starts that lost their opposed spins, or that were compared only on other k-points, and some higher states. On the structure relaxed from parallel spins, this order lies 0.9 meV per magnetic atom below them with the full k-points, and 0.9 below them with a finer mesh. The atoms that count as magnetic here are 15% of the C, half of the N and 1/3 of the S.", "Where a spin is spread over several atoms, as here, the gap in r²SCAN+rVV10 was typically about half of HSE06's in our tests."]}}